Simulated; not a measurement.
{"material": "amorphous SiO₂/largely crystalline HfO₂ with an oxide layer of 75% Ti and 25% Ge", "family": "dipole layers between amorphous silica and largely crystalline hafnia", "design": {"dopant": "Ti", "codopant": "Ge", "share": 25}, "added_cations_1e14_per_cm2": {"Ge": 1.81, "Ti": 5.44}, "method": "Learned potentials made this structure. NEP89 quenched the two films, and PET-MAD relaxed them, and then, with every mass set to 25 u, melted the middle of the stack at 5000 K, held it at 3200 K for 4.5 ps, cooled it to 1400 K in 9 ps and then to 100 K, and relaxed it. r²SCAN at 500 eV (PAW, Γ point, dipole correction) then relaxed it for up to 12 steps, towards 0.12 eV/Å. Atoms tagged 0 stayed where the potentials put them, and those tagged 2 moved as one body. The undoped stacks' and crystalline oxides' values were calculated beforehand in the DFT code, with the same PAW files. A threshold shift is the vacuum step of a blank, which is the same stack with a layer of HfO₂, less this stack's.", "check_against_measurements": "This method missed its check: for six elements, differences between mean shifts were 0.32 V off, where 0.25 was allowed and predicting no change gives 0.44. That supports a large change's direction, and not its size. The other quantities are unchecked. No measured shift was compared for Ge. Measured with Ti alone, in other stacks: about +0.25 V for 1 nm of its oxide (Maeng et al., Applied Physics Letters 96, 082905, 2010).", "limits": "There is no silicon channel, gate metal or fixed charge, and the layer was put at the interface by hand. The potentials have no explicit long-range electrostatics. PET-MAD's energies favour large dipoles more than r²SCAN's do, so it probably exaggerates differences between layers. The slab's free faces can set its gap. The melt's height is fixed by an assumed volume for each oxide, which the added thickness mostly repeats.", "note": "This is one small glass. Its step scatters from glass to glass by 0.6 to 1.2 V, depending on the layer, so only the mean of many is a prediction. A state's shares are as the DFT code divides it among the atoms, and another division would give other shares.", "zero_of_the_shifts": "The blank only adds HfO₂ to HfO₂, which should shift nothing, yet its vacuum step lies 0.26 ± 0.05 V from that of the stack with no layer, for an unknown cause. So the zero of these shifts is unsure by about that much, and those from the blank were mostly more negative than the measured ones. This layer's mean shift is negative from the blank and positive from the stack with no layer, so the calculation doesn't show which way it moves a threshold.", "threshold_shift_of_all_cells_V": {"mean": -0.078, "standard_error": 0.054, "cells": 124, "mean_from_the_stack_with_no_layer": 0.187}, "r2SCAN": {"vacuum_step_hafnia_less_silica_eV": -0.778, "slab_gap_eV": 3.277, "highest_filled_state_shares": {"Si": 0.0, "O": 0.95, "Hf": 0.05, "Ti": 0.0, "Ge": 0.0}, "lowest_empty_state_shares": {"Si": 0.01, "O": 0.19, "Hf": 0.02, "Ti": 0.79, "Ge": 0.0}, "threshold_shift_V": 0.157, "largest_force_left_eV_per_angstrom": 0.074, "dopants": {"Ge": {"effective_coordination_number": 3.94, "oxygen_bond_angstrom": 1.756, "share_of_its_oxygens_on_Si": 0.14, "share_of_its_oxygens_on_Hf": 0.43}, "Ti": {"effective_coordination_number": 4.48, "oxygen_bond_angstrom": 1.872, "share_of_its_oxygens_on_Si": 0.48, "share_of_its_oxygens_on_Hf": 0.24}}, "Si_O_Si_bridges": 42, "oxygens_on_one_Si": 12, "O_O_bonds": 0}, "structure_from_the_learned_potentials": {"cell_angstrom": [10.5, 10.5, 29.0], "elements": "Si O O Si Si O O O O Si O O O Si O Si O Si O O O O Si O Si Si Si Si O O Si O O O Si Si Si Si O O O O Si O O O Si O O O O O O O O Si O O O O O O O O O Si O Si O Si O Si O O O Hf O O Hf O Hf Hf Hf O O Hf Hf O Hf O O O Hf O Hf O O O O O Hf Hf O O Hf O Hf O O O O O O Hf Hf O O Hf O O O O O Hf O Hf O O O Hf O Hf O O O Hf Hf O O Hf O O O O Ti O O Ti O O Ti O Ge O O Ti O O O O O O O Ti O Ge Ti O", "tags": "011110101110101011011100011100110011010010000101001111111101111000100001212211212121211222211211112122212211112111122122121122222212211212112121111111111111111111111111", "positions_angstrom": [[6.169, 8.598, 8.444], [0.307, 10.436, 11.732], [10.078, 3.174, 9.667], [9.431, 10.186, 10.97], [9.088, 6.134, 14.363], [3.147, 6.063, 6.685], [3.208, 5.454, 13.817], [7.966, 6.501, 5.941], [3.136, 7.074, 10.958], [9.512, 6.454, 11.572], [8.246, 10.128, 12.078], [3.481, 0.656, 8.104], [8.246, 4.772, 14.165], [1.668, 5.991, 7.375], [5.457, 7.923, 9.817], [1.436, 3.488, 6.076], [2.09, 9.152, 13.336], [1.691, 10.494, 12.524], [7.749, 8.847, 8.635], [1.441, 1.081, 13.708], [5.026, 1.123, 10.136], [0.495, 7.015, 11.177], [9.06, 3.06, 6.421], [9.16, 4.525, 7.066], [2.323, 1.757, 8.292], [0.278, 3.898, 10.928], [8.129, 3.15, 14.254], [1.79, 6.385, 10.435], [2.502, 4.258, 5.063], [5.231, 5.897, 5.285], [8.801, 7.871, 9.34], [9.612, 4.843, 11.55], [0.892, 1.212, 8.814], [1.892, 6.64, 8.855], [4.711, 7.357, 11.167], [0.652, 2.479, 13.649], [6.396, 6.218, 6.429], [5.31, 8.356, 13.878], [6.425, 4.864, 7.366], [9.197, 1.808, 7.455], [9.072, 6.991, 13.009], [5.918, 7.503, 7.284], [6.14, 3.351, 6.789], [2.119, 2.193, 6.74], [5.834, 2.175, 7.858], [2.9, 2.552, 9.63], [3.899, 4.96, 5.712], [4.861, 8.472, 12.335], [10.445, 3.09, 5.481], [4.702, 3.563, 6.04], [4.234, 8.996, 14.889], [2.823, 0.514, 11.482], [1.591, 4.789, 10.593], [0.8, 2.931, 12.106], [5.2, 5.99, 11.988], [3.682, 1.739, 10.843], [7.16, 2.286, 13.238], [8.971, 0.853, 9.939], [7.493, 2.953, 5.906], [4.154, 2.7, 12.06], [8.329, 6.969, 10.595], [9.808, 8.947, 9.981], [9.574, 2.488, 13.98], [9.209, 6.753, 8.272], [0.376, 6.528, 6.454], [5.028, 0.92, 8.523], [6.786, 8.927, 14.043], [9.854, 1.72, 8.937], [5.696, 10.062, 8.023], [9.309, 6.097, 6.824], [1.32, 4.409, 7.435], [4.81, 5.571, 13.537], [7.408, 10.202, 22.12], [10.493, 1.209, 16.328], [2.154, 2.467, 23.885], [5.658, 3.838, 22.41], [7.504, 2.819, 15.711], [9.564, 9.412, 17.477], [3.91, 6.422, 23.513], [9.983, 6.585, 17.45], [2.158, 3.837, 22.412], [3.584, 8.49, 19.532], [9.157, 9.089, 22.413], [5.615, 8.864, 20.218], [5.66, 5.277, 23.936], [7.956, 1.926, 19.733], [0.635, 2.989, 19.656], [7.406, 7.677, 21.928], [0.41, 6.424, 23.513], [0.405, 7.676, 21.928], [9.157, 7.718, 23.886], [3.044, 6.461, 19.321], [1.475, 6.327, 18.002], [5.659, 0.027, 23.935], [5.911, 6.944, 17.048], [0.324, 8.65, 15.303], [9.16, 3.528, 20.234], [10.001, 1.076, 19.552], [2.155, 7.717, 23.888], [8.44, 7.197, 15.455], [2.157, 9.088, 22.414], [7.409, 6.423, 23.512], [3.902, 7.676, 21.929], [7.801, 0.726, 17.983], [0.408, 1.174, 23.51], [0.408, 10.201, 22.122], [0.214, 9.635, 19.422], [5.389, 3.723, 20.371], [2.014, 9.44, 20.384], [1.852, 2.073, 18.242], [0.404, 2.425, 21.926], [4.577, 3.05, 18.146], [4.579, 8.378, 17.74], [8.921, 4.878, 18.412], [7.385, 7.631, 19.874], [9.158, 0.027, 23.936], [3.901, 2.425, 21.927], [6.143, 3.678, 16.871], [0.409, 4.953, 22.123], [2.158, 0.026, 23.937], [6.076, 1.143, 19.803], [5.655, 2.468, 23.881], [2.54, 3.522, 20.222], [4.398, 4.947, 19.169], [2.16, 5.275, 23.938], [3.908, 1.174, 23.511], [9.155, 2.468, 23.882], [3.908, 4.952, 22.122], [5.655, 7.718, 23.884], [9.158, 3.839, 22.41], [10.113, 3.285, 17.702], [7.408, 1.175, 23.509], [3.907, 10.201, 22.123], [9.059, 8.916, 20.227], [5.825, 6.371, 19.125], [5.657, 9.089, 22.412], [4.133, 1.974, 19.792], [7.403, 2.428, 21.925], [0.498, 5.025, 19.178], [5.897, 10.107, 18.371], [9.159, 5.277, 23.936], [7.133, 8.384, 17.958], [7.409, 4.954, 22.12], [8.487, 6.09, 19.816], [4.251, 0.437, 15.396], [8.277, 0.174, 15.138], [5.424, 0.58, 13.73], [2.15, 8.826, 15.159], [1.404, 8.337, 18.324], [4.756, 5.289, 17.092], [1.872, 5.326, 15.108], [2.237, 6.98, 15.974], [9.702, 7.977, 16.419], [5.405, 6.807, 14.51], [5.46, 0.467, 16.667], [5.194, 2.481, 13.53], [2.565, 10.394, 15.97], [7.38, 3.352, 18.447], [1.882, 4.615, 16.845], [7.323, 5.386, 17.042], [5.572, 4.265, 14.072], [1.365, 3.338, 14.834], [0.135, 5.754, 14.688], [1.032, 2.678, 16.759], [4.237, 2.294, 15.091], [8.985, 0.463, 16.692], [7.331, 0.098, 13.599], [3.956, 0.069, 19.054]]}, "structure_after_r2SCAN": {"cell_angstrom": [10.5, 10.5, 29.0], "elements": "Si O O Si Si O O O O Si O O O Si O Si O Si O O O O Si O Si Si Si Si O O Si O O O Si Si Si Si O O O O Si O O O Si O O O O O O O O Si O O O O O O O O O Si O Si O Si O Si O O O Hf O O Hf O Hf Hf Hf O O Hf Hf O Hf O O O Hf O Hf O O O O O Hf Hf O O Hf O Hf O O O O O O Hf Hf O O Hf O O O O O Hf O Hf O O O Hf O Hf O O O Hf Hf O O Hf O O O O Ti O O Ti O O Ti O Ge O O Ti O O O O O O O Ti O Ge Ti O", "tags": "011110101110101011011100011100110011010010000101001111111101111000100001212211212121211222211211112122212211112111122122121122222212211212112121111111111111111111111111", "positions_angstrom": [[6.169, 8.598, 8.444], [0.421, 10.462, 11.649], [10.08, 3.178, 9.677], [9.509, 10.202, 10.965], [9.206, 6.306, 14.413], [3.147, 6.063, 6.685], [3.365, 5.622, 13.769], [7.966, 6.501, 5.941], [3.209, 7.062, 10.959], [9.575, 6.49, 11.594], [8.366, 10.202, 12.115], [3.481, 0.656, 8.104], [8.318, 4.96, 14.249], [1.668, 5.991, 7.375], [5.484, 7.925, 9.801], [1.436, 3.488, 6.076], [2.254, 9.269, 13.264], [1.759, 10.604, 12.51], [7.749, 8.847, 8.635], [1.428, 1.139, 13.718], [5.056, 1.15, 10.123], [0.562, 7.04, 11.196], [9.06, 3.06, 6.421], [9.16, 4.525, 7.066], [2.323, 1.757, 8.292], [0.306, 3.918, 10.919], [8.252, 3.324, 14.264], [1.844, 6.4, 10.438], [2.502, 4.258, 5.063], [5.231, 5.897, 5.285], [8.806, 7.875, 9.343], [9.671, 4.876, 11.59], [0.892, 1.212, 8.814], [1.892, 6.64, 8.855], [4.784, 7.366, 11.167], [0.771, 2.602, 13.642], [6.396, 6.218, 6.429], [5.477, 8.446, 13.841], [6.425, 4.864, 7.366], [9.197, 1.808, 7.455], [9.162, 7.092, 13.016], [5.918, 7.503, 7.284], [6.14, 3.351, 6.789], [2.119, 2.193, 6.74], [5.834, 2.175, 7.858], [2.936, 2.601, 9.58], [3.899, 4.96, 5.712], [5.0, 8.506, 12.303], [10.445, 3.09, 5.481], [4.702, 3.563, 6.04], [4.4, 9.112, 14.831], [2.89, 0.68, 11.509], [1.616, 4.808, 10.569], [0.88, 2.946, 12.066], [5.33, 6.017, 11.955], [3.751, 1.853, 10.815], [7.306, 2.425, 13.27], [8.987, 0.84, 9.932], [7.493, 2.953, 5.906], [4.307, 2.845, 11.964], [8.377, 6.971, 10.613], [9.826, 8.945, 9.98], [9.713, 2.72, 14.002], [9.209, 6.753, 8.272], [0.376, 6.528, 6.454], [5.028, 0.92, 8.523], [6.93, 9.056, 14.086], [9.854, 1.72, 8.937], [5.696, 10.062, 8.023], [9.309, 6.097, 6.824], [1.32, 4.409, 7.435], [4.974, 5.66, 13.526], [7.901, 10.558, 22.094], [10.781, 1.5, 16.261], [2.647, 2.823, 23.859], [6.151, 4.194, 22.384], [7.7, 2.954, 15.742], [9.969, 9.688, 17.439], [4.403, 6.778, 23.487], [10.362, 6.872, 17.429], [2.651, 4.193, 22.386], [4.073, 8.784, 19.518], [9.65, 9.445, 22.386], [6.099, 9.21, 20.188], [6.153, 5.633, 23.91], [8.446, 2.204, 19.756], [1.113, 3.306, 19.614], [7.899, 8.033, 21.902], [0.903, 6.78, 23.487], [0.898, 8.032, 21.902], [9.65, 8.074, 23.86], [3.455, 6.787, 19.256], [1.89, 6.651, 17.914], [6.152, 0.383, 23.909], [6.367, 7.236, 17.073], [0.489, 8.833, 15.187], [9.649, 3.836, 20.23], [10.442, 1.382, 19.539], [2.648, 8.073, 23.862], [8.611, 7.424, 15.503], [2.65, 9.444, 22.388], [7.902, 6.779, 23.486], [4.395, 8.032, 21.903], [8.19, 1.017, 17.962], [0.901, 1.53, 23.484], [0.901, 10.557, 22.096], [0.684, 9.943, 19.354], [5.874, 4.068, 20.353], [2.48, 9.725, 20.337], [2.236, 2.337, 18.181], [0.897, 2.781, 21.9], [5.02, 3.336, 18.159], [5.034, 8.68, 17.71], [9.379, 5.18, 18.457], [7.859, 7.974, 19.853], [9.651, 0.383, 23.91], [4.394, 2.781, 21.901], [6.605, 3.988, 16.992], [0.902, 5.309, 22.097], [2.651, 0.382, 23.91], [6.543, 1.454, 19.796], [6.148, 2.824, 23.855], [3.027, 3.855, 20.173], [4.806, 5.266, 19.193], [2.654, 5.631, 23.911], [4.401, 1.53, 23.485], [9.648, 2.824, 23.856], [4.401, 5.308, 22.096], [6.148, 8.074, 23.858], [9.651, 4.195, 22.384], [10.523, 3.57, 17.695], [7.902, 1.531, 23.483], [4.4, 10.557, 22.096], [9.543, 9.246, 20.194], [6.246, 6.717, 19.156], [6.15, 9.445, 22.386], [4.643, 2.267, 19.813], [7.896, 2.784, 21.899], [0.959, 5.329, 19.125], [6.322, 10.434, 18.304], [9.652, 5.633, 23.91], [7.593, 8.691, 17.923], [7.902, 5.31, 22.094], [8.927, 6.412, 19.836], [4.455, 0.534, 15.377], [8.536, 0.299, 15.147], [5.621, 0.692, 13.698], [2.327, 8.983, 15.09], [1.812, 8.63, 18.256], [5.185, 5.598, 17.144], [2.028, 5.498, 15.036], [2.449, 7.189, 15.887], [9.937, 8.224, 16.398], [5.612, 6.902, 14.438], [5.739, 0.708, 16.594], [5.293, 2.568, 13.473], [2.774, 10.504, 15.968], [7.87, 3.626, 18.491], [2.218, 4.843, 16.743], [7.766, 5.66, 17.116], [5.664, 4.328, 14.096], [1.565, 3.522, 14.728], [0.248, 5.918, 14.734], [1.376, 2.921, 16.712], [4.16, 2.282, 14.874], [9.318, 0.696, 16.641], [7.511, 0.225, 13.646], [4.409, 0.384, 19.044]]}, "run_times": ["melt and quench of 2 cells with the learned potential PET-MAD, 64 runs (168 atoms): 2,078 to 5,121 s each on 4 vCPUs (AMD EPYC, Intel Xeon).", "r²SCAN relaxation, 128 runs (168 atoms): 101 to 669 s each on 16 vCPUs (AMD EPYC, Intel Xeon).", "HSE06 single point, 4 runs (168 atoms): 376 to 597 s each on 16 vCPUs (AMD EPYC)."]}